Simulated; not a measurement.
{"formula": "SrTe", "space_group": "Fm-3m", "property": "an insulator's quasiparticle gap, with spin–orbit coupling", "method": {"name": "G₀W₀ with spin–orbit coupling, starting from the crystal as relaxed in r²SCAN+rVV10", "program": "dft", "run_in": "G₀W₀ with spin–orbit coupling", "as_run": ["G₀W₀ from r²SCAN, by the DFT code, on the structure that r²SCAN+rVV10 relaxed in the DFT code, with the screening's full dependence on frequency and without phonons. Each band edge is then moved as spin–orbit coupling moves it in r²SCAN."], "by_quantity": ["band gap, least direct gap: G₀W₀ from r²SCAN, plus r²SCAN's shift by spin–orbit coupling"], "in_general": "One step of many-body perturbation theory corrects the band edges, usually r²SCAN's. With elements beyond Ni, each then moves as spin–orbit coupling moves it in r²SCAN. Excitons and phonons are left out. On 23 heavy-atom crystals it missed measured gaps by 0.2 eV on average and 0.9 at worst, mostly too wide. Beyond those, CsF's was 0.8 too narrow. Copper's filled d levels make gaps about 1 eV too narrow, probably partly because our basis is incomplete. The DFT code calculates the quasiparticle levels, and r²SCAN's with and without the coupling. Our own scripts extrapolate the first in plane waves and k-points, interpolate them onto the crystal's denser bands, and add the coupling's effect.", "caveats": ["No parameter was fitted to measurement, but r²SCAN is G₀W₀'s usual start here because it came nearest to measured gaps in tests, which may have included this crystal."]}, "notes": ["G₀W₀ from r²SCAN, by the DFT code, on the structure that r²SCAN+rVV10 relaxed in the DFT code, with the screening's full dependence on frequency and without phonons. Each band edge is then moved as spin–orbit coupling moves it in r²SCAN."], "structure": {"cell": {"a": 6.666}, "sites": [["Sr", "4a", 0, 0, 0], ["Te", "4b", 0.5, 0.5, 0.5]], "relaxed_in": "r²SCAN+rVV10", "starting_structure": "a calculated one from the Materials Project"}, "values": {"band_gap_by_G₀W₀_plus_r²SCAN's_shift_by_spin–orbit_coupling_in_eV": 3.03, "least_direct_gap_by_G₀W₀_plus_r²SCAN's_shift_by_spin–orbit_coupling_in_eV": 3.87, "excess_of_the_least_direct_gap_over_the_band_gap_by_G₀W₀_plus_r²SCAN's_shift_by_spin–orbit_coupling_in_eV": 0.84}, "notes_on_the_results": {"notes": ["Band gap in G₀W₀, with spin–orbit coupling: 3.03 eV, indirect, from Γ to X. The least direct gap is 3.87 eV, at X. Without the coupling the band gap is 3.30 eV. The steps and the error that follow are of that gap.", "In r²SCAN without rVV10, G₀W₀'s two edge states lie 2.12 eV apart. With bare exact exchange in place of r²SCAN's exchange and correlation they would lie 7.8 eV apart, so screening takes back 4.5 eV. The quasiparticles' weights Z are 0.79 at the top and 0.81 at the bottom.", "Convergence: 64 k-points, with the screening and the empty bands cut off at 100 eV, give an unconverged 3.04 eV. Extrapolating the mesh, from 27 and 64 points, changes that by +0.05 eV. Extrapolating the basis, by runs with harder PAW files and cutoffs of up to 400 eV on a coarser mesh, and by a remainder that is fitted to higher cutoffs in small cells, changes it by +0.21 eV. The numerical error is about ±0.07 eV, mostly from the basis."], "on_the_method": {"caveats": ["The numerical error is about ±0.07 eV, mostly from the basis."], "uncertainty_of_the_calculation": {"band gap": "0.07 eV"}}}, "run_times": {"this_calculation": ["G₀W₀@r²SCAN quasiparticle energies with their ground state, 6 runs (2 atoms): from 3 s (3×3×3 k-mesh, 181 bands, 100 eV screening cutoff) to 2.5 min (2×2×2 k-mesh, 1,358 bands, 400 eV screening cutoff) on 4 vCPUs (AMD EPYC), summing to 3.2 min.", "r²SCAN+rVV10 single point with band energies (2 atoms, 5×5×5 k-mesh, bands at 7 k-points): 5 s on 4 vCPUs (Intel Xeon Platinum 8175M).", "r²SCAN single point, 2 runs (2 atoms): 1 s (8×8×8 k-mesh) and 2 s (5×5×5 k-mesh) on 4 vCPUs (AMD EPYC).", "r²SCAN single point with band energies, 3 runs (2 atoms, 5×5×5 k-mesh): from 1 s (bands at 12 k-points) to 2 s (bands at 47 k-points) on 4 vCPUs, summing to 4 s.", "r²SCAN+SOC single point with band energies (2 atoms, 5×5×5 k-mesh, with a search for the band edges over many further k-points): 9 s on 4 vCPUs (AMD EPYC).", "Together these used 14 vCPU-minutes."]}}